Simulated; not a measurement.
{"formula": "Mg3(TeO3)2Cl2", "space_group": "C2/m", "property": "refractive index and optical absorption", "method": {"name": "r²SCAN+rVV10 by independent particles, moved to HSE06's gap, without excitons, local fields, phonons or spin–orbit coupling", "program": "dft", "known_error": "In our tests on 54 crystals with direct gaps over 1.2 eV, it missed the refractive index measured below the gap by 3% on average, while Abbe numbers were about a quarter too high, and absorption near the edge was often only half the measured."}, "notes": ["Local fields would lower the index and the absorption most for light polarised perpendicular to its layers. In our tests on four layered semiconductors, that index less the one within the layers was 0.2 to 0.6 too high, so a large birefringence may be half the real one, and a small one many times too small or of the wrong sign. If p, d or f levels of Te form a band edge, spin–orbit coupling mixes them, which can brighten a weak or forbidden transition, though not one that parity forbids, and can shrink the spread between polarisations.", "Coordinates of k are in the reciprocal axes of the conventional cell.", "The remaining notes are on the crystal's structure and ground state.", "The gap in r²SCAN+rVV10 is typically 20 to 30% too narrow, by our tests."], "values": {"refractive_index_at_long_wavelengths": 1.81, "electronic_permittivity": 3.26, "refractive_index_at_589_nm": 1.84, "refractive_index_at_589_nm_by_polarisation": {"perpendicular to the ab plane": 1.79, "along b": 1.86, "along a": 1.88}, "birefringence_at_long_wavelengths": 0.083, "birefringence_at_589_nm": 0.091, "abbe_number": 31, "onset_of_direct_absorption_at_1_per_μm_eV": 5.01, "onset_above_band_gap_eV": 0.21, "onset_of_direct_absorption_at_10_per_μm_eV": 5.37, "direct_absorption_at_589_nm_per_μm": 0, "efficiency_of_an_ideal_solar_cell_0.5_μm_thick_by_direct_absorption_percent": 0.0}, "structure": {"cell": {"a": 9.443, "b": 6.505, "c": 7.734, "beta": 110.98}, "sites": [["Mg", "2a", 0, 0, 0], ["Mg", "4i", 0.4324, 0, 0.1503], ["Te", "4i", 0.1543, 0, 0.7245], ["Cl", "4i", 0.2683, 0, 0.3377], ["O", "4i", 0.3592, 0, 0.8679], ["O", "8j", 0.0837, 0.1947, 0.854]], "relaxed_in": "r²SCAN+rVV10", "starting_structure": "a calculated one, made by putting other elements into a structure from the Materials Project or the Crystallography Open Database and relaxing it with the learned potential PET-OMat"}, "ground_state": {"method": "r²SCAN+rVV10", "program": "dft", "energy_above_hull_meV_per_atom": 39, "magnetic_order": "none"}, "notes_on_the_results": {"notes": ["Every transition is moved up by 0.87 eV, which makes the least direct gap 4.82 eV, as in HSE06. That is also its band gap, to within 0.02 eV.", "The transition across r²SCAN+rVV10's least direct gap, at a point near k = (0, 0.35, 0), is weak: its Kane energy 2|p|²/m is 0.20 eV, as a mean over polarisations. The first transition at that point whose mean Kane energy is 1 eV or more lies 0.32 eV higher.", "Some polarisation reaches 1 per μm at 4.85 eV, and at 5.23 eV all of them do, a spread of 0.39 eV. The first polarisation lies at 42° from a and the last at 9° from c, 78° apart.", "Up to 12 eV, the mean ε₂, smoothed by 0.1 eV, has peaks of 3.2 at 6.1 eV, 3.7 at 7.2 eV and 4.0 at 9.3 eV.", "The onsets share the error of HSE06's gap. In our tests on crystals other than halides to which it gave 4 to 6 eV, HSE06 missed 14 measured band gaps by 0.4 eV on average, nearly always too narrow, and 28 edges of absorption by as much, either way."]}, "run_times": {"this_property": ["HSE06 single point with band energies (13 atoms, 30 k-points, bands at 7 k-points): 10 s on 16 vCPUs (AMD EPYC).", "r²SCAN+rVV10 single point with independent-particle optics (13 atoms, 75 k-points, 101 bands, k·p interpolation between the k-points): 38 s on 4 vCPUs (AMD EPYC).", "r²SCAN+rVV10 single point with independent-particle optics (13 atoms, 75 k-points, 1 k-point for the optics, 25 empty bands): 22 s on 4 vCPUs (AMD EPYC).", "Together these used 6.7 vCPU-minutes."]}}